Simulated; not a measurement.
{"series": "XPS lines: the dangling bond left at site 121 in a stack of nitrided SiO₂ on Si(110), and in stacks of the same bonding, by the channel's share of Ge", "what_changes": "the channel's share of Ge. The atom with the hole differs too, as each member says", "about": "These values are gathered from the members' own records, and the series may have further members that aren't given here. A pair of members is compared in the methods that have both. The methods disagree on it if two put it in opposite orders, each by more than any stated margin, and it's otherwise too close to tell if one is within that margin. Signs are counted likewise. A percentage is null where the mean size is within the margin. Agreement between methods doesn't show that they're right.", "quantities": [{"quantity": "the change that the defect makes in an atom's O 1s binding energy, in eV, with the defect in charge −1", "methods_and_checks": [{"for": ["0%: a dangling bond on Si, backed by three Si (a centre of the Pb family) (built at H121), 0.4 Å into the Si from interface 1: O196, 3.2 Å from the defect's centre, with bonds to two Si"], "about": "XPS binding energies by ΔSCF in VASP 6.6.1, with plane waves to 420 eV and PAW potentials, in the screened hybrid HSE06, the meta-GGA r²SCAN and the GGA PBEsol, each self-consistent. A binding energy is the total energy with one core electron taken from one atom, less the ground state's, with the atoms held. The valence electrons relax about the hole. The hole is spherical and has no spin, and the other core electrons are frozen, so there are no multiplets, spin–orbit splittings, satellites or widths. The structures were relaxed beforehand in our DFT code's HSE06. The runs have the one k-point (¼, ¼, ¼). The electron leaves the cell, and the hole's periodic images are removed by this study's own solution of Komsa and Pasquarello's model, with the layers' calculated optical permittivities. That leaves a lone hole at its nearest interface, with the thick layer on each side going on for ever, and with any layer of under 8.5 Å between them as it is. No layer has free carriers. The defect has the lowest form that a search found near its site, from starts that were built by rule or proposed by learned potentials. It's named as it was built, and its bonds show what it became. Only a few of the added and near atoms have a hole. Most near ones were picked for a bond to an added atom or for the largest change of their potential in our DFT code, so they aren't typical. Each charge has the spin that a search for lower electronic states found in our DFT code, and keeps it with the hole. Of the charges that stayed at the defect, those given are up to three that HSE06 has lowest as the Fermi level crosses the gap of Si, with the one at its top, and the neutral one of a bare O vacancy. None under −4 was tried, and those over +4 only for some impurities and added protons. The defect's own images are removed by that model too, with static permittivities, and its cell is lined up with the clean stack at the far atoms. Each binding energy is calculated as a difference from the same line in a gas, and put on an absolute scale by the measured O 1s at 539.9 eV in H₂O (as given in Huang, J. Chem. Theory Comput., 20, 7990, 2024). A shift uses no measured value. The valence edge of Si is its bulk's, at the layer's middle in the clean stack, in each functional's own bands, and a crystal's includes spin–orbit coupling. Its distance from this cell's last filled level is our DFT code's, with r²SCAN's for PBEsol. A measurement from the Fermi level is higher by that level's height over the edge. Against measurements, this study's HSE06 values (r²SCAN's at metals) were off on average by 0.32 eV (28.4%) in 55 shifts of atoms at interfaces or defects (with the right sign in 50 of the 51 of 0.3 eV or more), 0.33 eV (12.1%) in 16 shifts between layers (with the right sign in 16 of the 16 of 0.3 eV or more) and 0.42 eV (42% of a typical shift of 1 eV) in 38 lines counted from another element's or from a metal's Fermi level. Our marks are 25% with nine right signs in ten for each of the first two groups, and 0.5 eV for the third. By those, the first misses. Without GeO₂'s values, whose miss led us to change Ge's PAW file, the first group was 0.29 eV (26.6%) off, and the first misses. 49 more measured values have no calculated one. A measured peak's assignment to a bonding is itself often inferred, and some were measured on another shell, as Ga's and Ge's 3d. Of the shifts in the first two groups, O's 12 were 0.50 eV (32.1%) off. As a test of the frozen core, HSE06's shifts between gas molecules were set against all-electron ΔSCF in PySCF: O 1s was, on average over 15 shifts, 0.02 eV (1%) off. Each value is one atom's, in one small model, and atoms of one bonding differ by a few tenths of an eV in a glass. The core is frozen but for the hole."}, {"for": ["25%: a dangling bond on Si, backed by two Si and one Ge (built at H121), 0.3 Å into the Si₀.₇₅Ge₀.₂₅ from interface 1: O196, 3.1 Å from the defect's centre, with bonds to two Si"], "about": "XPS binding energies by ΔSCF in VASP 6.6.1, with plane waves to 420 eV and PAW potentials, in the screened hybrid HSE06, the meta-GGA r²SCAN and the GGA PBEsol, each self-consistent. A binding energy is the total energy with one core electron taken from one atom, less the ground state's, with the atoms held. The valence electrons relax about the hole. The hole is spherical and has no spin, and the other core electrons are frozen, so there are no multiplets, spin–orbit splittings, satellites or widths. The structures were relaxed beforehand in our DFT code's HSE06. The runs have the one k-point (¼, ¼, ¼). The electron leaves the cell, and the hole's periodic images are removed by this study's own solution of Komsa and Pasquarello's model, with the layers' calculated optical permittivities. That leaves a lone hole at its nearest interface, with the thick layer on each side going on for ever, and with any layer of under 8.5 Å between them as it is. No layer has free carriers. The defect has the lowest form that a search found near its site, from starts that were built by rule or proposed by learned potentials. It's named as it was built, and its bonds show what it became. Only a few of the added and near atoms have a hole. Most near ones were picked for a bond to an added atom or for the largest change of their potential in our DFT code, so they aren't typical. Each charge has the spin that a search for lower electronic states found in our DFT code, and keeps it with the hole. Of the charges that stayed at the defect, those given are up to three that HSE06 has lowest as the Fermi level crosses the gap of Si₀.₇₅Ge₀.₂₅, with the one at its top, and the neutral one of a bare O vacancy. None under −4 was tried, and those over +4 only for some impurities and added protons. The defect's own images are removed by that model too, with static permittivities, and its cell is lined up with the clean stack at the far atoms. Each binding energy is calculated as a difference from the same line in a gas, and put on an absolute scale by the measured O 1s at 539.9 eV in H₂O (as given in Huang, J. Chem. Theory Comput., 20, 7990, 2024). A shift uses no measured value. The valence edge of Si₀.₇₅Ge₀.₂₅ is its bulk's, at the layer's middle in the clean stack, in each functional's own bands, and a crystal's includes spin–orbit coupling. Its distance from this cell's last filled level is our DFT code's, with r²SCAN's for PBEsol. A measurement from the Fermi level is higher by that level's height over the edge. Against measurements, this study's HSE06 values (r²SCAN's at metals) were off on average by 0.32 eV (28.4%) in 55 shifts of atoms at interfaces or defects (with the right sign in 50 of the 51 of 0.3 eV or more), 0.33 eV (12.1%) in 16 shifts between layers (with the right sign in 16 of the 16 of 0.3 eV or more) and 0.42 eV (42% of a typical shift of 1 eV) in 38 lines counted from another element's or from a metal's Fermi level. Our marks are 25% with nine right signs in ten for each of the first two groups, and 0.5 eV for the third. By those, the first misses. Without GeO₂'s values, whose miss led us to change Ge's PAW file, the first group was 0.29 eV (26.6%) off, and the first misses. 49 more measured values have no calculated one. A measured peak's assignment to a bonding is itself often inferred, and some were measured on another shell, as Ga's and Ge's 3d. Of the shifts in the first two groups, O's 12 were 0.50 eV (32.1%) off. As a test of the frozen core, HSE06's shifts between gas molecules were set against all-electron ΔSCF in PySCF: O 1s was, on average over 15 shifts, 0.02 eV (1%) off. Each value is one atom's, in one small model, and atoms of one bonding differ by a few tenths of an eV in a glass. The core is frozen but for the hole."}], "members": [{"member": "0%: a dangling bond on Si, backed by three Si (a centre of the Pb family) (built at H121), 0.4 Å into the Si from interface 1: O196, 3.2 Å from the defect's centre, with bonds to two Si", "HSE06": -0.59, "r²SCAN": -0.57, "PBEsol": -0.49}, {"member": "25%: a dangling bond on Si, backed by two Si and one Ge (built at H121), 0.3 Å into the Si₀.₇₅Ge₀.₂₅ from interface 1: O196, 3.1 Å from the defect's centre, with bonds to two Si", "HSE06": -0.59, "r²SCAN": -0.56, "PBEsol": -0.48}], "agreement": {"margin": 0.1, "all methods": {"on_each_member's_sign": {"agree": 2, "disagree": 0}, "on_each_pair's_order": {"agree": 0, "disagree": 0, "too_close_to_tell": 1}}, "r²SCAN against HSE06": {"on_each_member's_sign": {"agree": 2, "disagree": 0}, "on_each_pair's_order": {"agree": 0, "disagree": 0, "too_close_to_tell": 1}, "mean_difference": 0.025, "mean_absolute_difference_as_percent_of_the_mean_size": 4.2, "mean_absolute_difference_in_changes_between_members_as_percent_of_their_mean_size": null}, "PBEsol against HSE06": {"on_each_member's_sign": {"agree": 2, "disagree": 0}, "on_each_pair's_order": {"agree": 0, "disagree": 0, "too_close_to_tell": 1}, "mean_difference": 0.105, "mean_absolute_difference_as_percent_of_the_mean_size": 17.8, "mean_absolute_difference_in_changes_between_members_as_percent_of_their_mean_size": null}}}, {"quantity": "the change that the defect makes in an atom's Si 2p binding energy, in eV, with the defect in charge −1", "methods_and_checks": [{"for": ["0%: a dangling bond on Si, backed by three Si (a centre of the Pb family) (built at H121), 0.4 Å into the Si from interface 1: Si112, 0.0 Å from the defect's centre, with bonds to three Si"], "about": "XPS binding energies by ΔSCF in VASP 6.6.1, with plane waves to 420 eV and PAW potentials, in the screened hybrid HSE06, the meta-GGA r²SCAN and the GGA PBEsol, each self-consistent. A binding energy is the total energy with one core electron taken from one atom, less the ground state's, with the atoms held. The valence electrons relax about the hole. The hole is spherical and has no spin, and the other core electrons are frozen, so there are no multiplets, spin–orbit splittings, satellites or widths. The structures were relaxed beforehand in our DFT code's HSE06. The runs have the one k-point (¼, ¼, ¼). The electron leaves the cell, and the hole's periodic images are removed by this study's own solution of Komsa and Pasquarello's model, with the layers' calculated optical permittivities. That leaves a lone hole at its nearest interface, with the thick layer on each side going on for ever, and with any layer of under 8.5 Å between them as it is. No layer has free carriers. The defect has the lowest form that a search found near its site, from starts that were built by rule or proposed by learned potentials. It's named as it was built, and its bonds show what it became. Only a few of the added and near atoms have a hole. Most near ones were picked for a bond to an added atom or for the largest change of their potential in our DFT code, so they aren't typical. Each charge has the spin that a search for lower electronic states found in our DFT code, and keeps it with the hole. Of the charges that stayed at the defect, those given are up to three that HSE06 has lowest as the Fermi level crosses the gap of Si, with the one at its top, and the neutral one of a bare O vacancy. None under −4 was tried, and those over +4 only for some impurities and added protons. The defect's own images are removed by that model too, with static permittivities, and its cell is lined up with the clean stack at the far atoms. Each binding energy is calculated as a difference from the same line in a gas, and put on an absolute scale by the measured Si 2p at 107.3 eV in SiH₄ (as given in Ozaki, arXiv:1607.05544, 2016). A shift uses no measured value. The valence edge of Si is its bulk's, at the layer's middle in the clean stack, in each functional's own bands, and a crystal's includes spin–orbit coupling. Its distance from this cell's last filled level is our DFT code's, with r²SCAN's for PBEsol. A measurement from the Fermi level is higher by that level's height over the edge. Against measurements, this study's HSE06 values (r²SCAN's at metals) were off on average by 0.32 eV (28.4%) in 55 shifts of atoms at interfaces or defects (with the right sign in 50 of the 51 of 0.3 eV or more), 0.33 eV (12.1%) in 16 shifts between layers (with the right sign in 16 of the 16 of 0.3 eV or more) and 0.42 eV (42% of a typical shift of 1 eV) in 38 lines counted from another element's or from a metal's Fermi level. Our marks are 25% with nine right signs in ten for each of the first two groups, and 0.5 eV for the third. By those, the first misses. Without GeO₂'s values, whose miss led us to change Ge's PAW file, the first group was 0.29 eV (26.6%) off, and the first misses. 49 more measured values have no calculated one. A measured peak's assignment to a bonding is itself often inferred, and some were measured on another shell, as Ga's and Ge's 3d. Of the shifts in the first two groups, Si's 36 were 0.20 eV (10.8%) off. As a test of the frozen core, HSE06's shifts between gas molecules were set against all-electron ΔSCF in PySCF: Si 2p was, on average over 5 shifts, 0.26 eV (12%) too large. Each value is one atom's, in one small model, and atoms of one bonding differ by a few tenths of an eV in a glass. The core is frozen but for the hole."}, {"for": ["25%: a dangling bond on Si, backed by two Si and one Ge (built at H121), 0.3 Å into the Si₀.₇₅Ge₀.₂₅ from interface 1: Si112, 0.0 Å from the defect's centre, with bonds to two Si and one Ge"], "about": "XPS binding energies by ΔSCF in VASP 6.6.1, with plane waves to 420 eV and PAW potentials, in the screened hybrid HSE06, the meta-GGA r²SCAN and the GGA PBEsol, each self-consistent. A binding energy is the total energy with one core electron taken from one atom, less the ground state's, with the atoms held. The valence electrons relax about the hole. The hole is spherical and has no spin, and the other core electrons are frozen, so there are no multiplets, spin–orbit splittings, satellites or widths. The structures were relaxed beforehand in our DFT code's HSE06. The runs have the one k-point (¼, ¼, ¼). The electron leaves the cell, and the hole's periodic images are removed by this study's own solution of Komsa and Pasquarello's model, with the layers' calculated optical permittivities. That leaves a lone hole at its nearest interface, with the thick layer on each side going on for ever, and with any layer of under 8.5 Å between them as it is. No layer has free carriers. The defect has the lowest form that a search found near its site, from starts that were built by rule or proposed by learned potentials. It's named as it was built, and its bonds show what it became. Only a few of the added and near atoms have a hole. Most near ones were picked for a bond to an added atom or for the largest change of their potential in our DFT code, so they aren't typical. Each charge has the spin that a search for lower electronic states found in our DFT code, and keeps it with the hole. Of the charges that stayed at the defect, those given are up to three that HSE06 has lowest as the Fermi level crosses the gap of Si₀.₇₅Ge₀.₂₅, with the one at its top, and the neutral one of a bare O vacancy. None under −4 was tried, and those over +4 only for some impurities and added protons. The defect's own images are removed by that model too, with static permittivities, and its cell is lined up with the clean stack at the far atoms. Each binding energy is calculated as a difference from the same line in a gas, and put on an absolute scale by the measured Si 2p at 107.3 eV in SiH₄ (as given in Ozaki, arXiv:1607.05544, 2016). A shift uses no measured value. The valence edge of Si₀.₇₅Ge₀.₂₅ is its bulk's, at the layer's middle in the clean stack, in each functional's own bands, and a crystal's includes spin–orbit coupling. Its distance from this cell's last filled level is our DFT code's, with r²SCAN's for PBEsol. A measurement from the Fermi level is higher by that level's height over the edge. Against measurements, this study's HSE06 values (r²SCAN's at metals) were off on average by 0.32 eV (28.4%) in 55 shifts of atoms at interfaces or defects (with the right sign in 50 of the 51 of 0.3 eV or more), 0.33 eV (12.1%) in 16 shifts between layers (with the right sign in 16 of the 16 of 0.3 eV or more) and 0.42 eV (42% of a typical shift of 1 eV) in 38 lines counted from another element's or from a metal's Fermi level. Our marks are 25% with nine right signs in ten for each of the first two groups, and 0.5 eV for the third. By those, the first misses. Without GeO₂'s values, whose miss led us to change Ge's PAW file, the first group was 0.29 eV (26.6%) off, and the first misses. 49 more measured values have no calculated one. A measured peak's assignment to a bonding is itself often inferred, and some were measured on another shell, as Ga's and Ge's 3d. Of the shifts in the first two groups, Si's 36 were 0.20 eV (10.8%) off. As a test of the frozen core, HSE06's shifts between gas molecules were set against all-electron ΔSCF in PySCF: Si 2p was, on average over 5 shifts, 0.26 eV (12%) too large. Each value is one atom's, in one small model, and atoms of one bonding differ by a few tenths of an eV in a glass. The core is frozen but for the hole."}], "members": [{"member": "0%: a dangling bond on Si, backed by three Si (a centre of the Pb family) (built at H121), 0.4 Å into the Si from interface 1: Si112, 0.0 Å from the defect's centre, with bonds to three Si", "HSE06": -1.55, "r²SCAN": -1.52, "PBEsol": -1.29}, {"member": "25%: a dangling bond on Si, backed by two Si and one Ge (built at H121), 0.3 Å into the Si₀.₇₅Ge₀.₂₅ from interface 1: Si112, 0.0 Å from the defect's centre, with bonds to two Si and one Ge", "HSE06": -1.47, "r²SCAN": -1.44, "PBEsol": -1.22}], "agreement": {"margin": 0.1, "all methods": {"on_each_member's_sign": {"agree": 2, "disagree": 0}, "on_each_pair's_order": {"agree": 0, "disagree": 0, "too_close_to_tell": 1}}, "r²SCAN against HSE06": {"on_each_member's_sign": {"agree": 2, "disagree": 0}, "on_each_pair's_order": {"agree": 0, "disagree": 0, "too_close_to_tell": 1}, "mean_difference": 0.03, "mean_absolute_difference_as_percent_of_the_mean_size": 2.0, "mean_absolute_difference_in_changes_between_members_as_percent_of_their_mean_size": null}, "PBEsol against HSE06": {"on_each_member's_sign": {"agree": 2, "disagree": 0}, "on_each_pair's_order": {"agree": 0, "disagree": 0, "too_close_to_tell": 1}, "mean_difference": 0.255, "mean_absolute_difference_as_percent_of_the_mean_size": 16.9, "mean_absolute_difference_in_changes_between_members_as_percent_of_their_mean_size": null}}}, {"quantity": "the change that the defect makes in an atom's O 1s binding energy, in eV, with the defect in charge 0", "methods_and_checks": [{"for": ["0%: a dangling bond on Si, backed by three Si (a centre of the Pb family) (built at H121), 0.8 Å into the Si from interface 1: O196, 3.1 Å from the defect's centre, with bonds to two Si"], "about": "XPS binding energies by ΔSCF in VASP 6.6.1, with plane waves to 420 eV and PAW potentials, in the screened hybrid HSE06, the meta-GGA r²SCAN and the GGA PBEsol, each self-consistent. A binding energy is the total energy with one core electron taken from one atom, less the ground state's, with the atoms held. The valence electrons relax about the hole. The hole is spherical and has no spin, and the other core electrons are frozen, so there are no multiplets, spin–orbit splittings, satellites or widths. The structures were relaxed beforehand in our DFT code's HSE06. The runs have the one k-point (¼, ¼, ¼). The electron leaves the cell, and the hole's periodic images are removed by this study's own solution of Komsa and Pasquarello's model, with the layers' calculated optical permittivities. That leaves a lone hole at its nearest interface, with the thick layer on each side going on for ever, and with any layer of under 8.5 Å between them as it is. No layer has free carriers. The defect has the lowest form that a search found near its site, from starts that were built by rule or proposed by learned potentials. It's named as it was built, and its bonds show what it became. Only a few of the added and near atoms have a hole. Most near ones were picked for a bond to an added atom or for the largest change of their potential in our DFT code, so they aren't typical. Each charge has the spin that a search for lower electronic states found in our DFT code, and keeps it with the hole. Of the charges that stayed at the defect, those given are up to three that HSE06 has lowest as the Fermi level crosses the gap of Si, with the one at its top, and the neutral one of a bare O vacancy. None under −4 was tried, and those over +4 only for some impurities and added protons. The defect's own images are removed by that model too, with static permittivities, and its cell is lined up with the clean stack at the far atoms. Each binding energy is calculated as a difference from the same line in a gas, and put on an absolute scale by the measured O 1s at 539.9 eV in H₂O (as given in Huang, J. Chem. Theory Comput., 20, 7990, 2024). A shift uses no measured value. The valence edge of Si is its bulk's, at the layer's middle in the clean stack, in each functional's own bands, and a crystal's includes spin–orbit coupling. Its distance from this cell's last filled level is our DFT code's, with r²SCAN's for PBEsol. A measurement from the Fermi level is higher by that level's height over the edge. Against measurements, this study's HSE06 values (r²SCAN's at metals) were off on average by 0.32 eV (28.4%) in 55 shifts of atoms at interfaces or defects (with the right sign in 50 of the 51 of 0.3 eV or more), 0.33 eV (12.1%) in 16 shifts between layers (with the right sign in 16 of the 16 of 0.3 eV or more) and 0.42 eV (42% of a typical shift of 1 eV) in 38 lines counted from another element's or from a metal's Fermi level. Our marks are 25% with nine right signs in ten for each of the first two groups, and 0.5 eV for the third. By those, the first misses. Without GeO₂'s values, whose miss led us to change Ge's PAW file, the first group was 0.29 eV (26.6%) off, and the first misses. 49 more measured values have no calculated one. A measured peak's assignment to a bonding is itself often inferred, and some were measured on another shell, as Ga's and Ge's 3d. Of the shifts in the first two groups, O's 12 were 0.50 eV (32.1%) off. As a test of the frozen core, HSE06's shifts between gas molecules were set against all-electron ΔSCF in PySCF: O 1s was, on average over 15 shifts, 0.02 eV (1%) off. Each value is one atom's, in one small model, and atoms of one bonding differ by a few tenths of an eV in a glass. The core is frozen but for the hole."}, {"for": ["25%: a dangling bond on Si, backed by two Si and one Ge (built at H121), 0.7 Å into the Si₀.₇₅Ge₀.₂₅ from interface 1: O196, 3.1 Å from the defect's centre, with bonds to two Si"], "about": "XPS binding energies by ΔSCF in VASP 6.6.1, with plane waves to 420 eV and PAW potentials, in the screened hybrid HSE06, the meta-GGA r²SCAN and the GGA PBEsol, each self-consistent. A binding energy is the total energy with one core electron taken from one atom, less the ground state's, with the atoms held. The valence electrons relax about the hole. The hole is spherical and has no spin, and the other core electrons are frozen, so there are no multiplets, spin–orbit splittings, satellites or widths. The structures were relaxed beforehand in our DFT code's HSE06. The runs have the one k-point (¼, ¼, ¼). The electron leaves the cell, and the hole's periodic images are removed by this study's own solution of Komsa and Pasquarello's model, with the layers' calculated optical permittivities. That leaves a lone hole at its nearest interface, with the thick layer on each side going on for ever, and with any layer of under 8.5 Å between them as it is. No layer has free carriers. The defect has the lowest form that a search found near its site, from starts that were built by rule or proposed by learned potentials. It's named as it was built, and its bonds show what it became. Only a few of the added and near atoms have a hole. Most near ones were picked for a bond to an added atom or for the largest change of their potential in our DFT code, so they aren't typical. Each charge has the spin that a search for lower electronic states found in our DFT code, and keeps it with the hole. Of the charges that stayed at the defect, those given are up to three that HSE06 has lowest as the Fermi level crosses the gap of Si₀.₇₅Ge₀.₂₅, with the one at its top, and the neutral one of a bare O vacancy. None under −4 was tried, and those over +4 only for some impurities and added protons. The defect's own images are removed by that model too, with static permittivities, and its cell is lined up with the clean stack at the far atoms. Each binding energy is calculated as a difference from the same line in a gas, and put on an absolute scale by the measured O 1s at 539.9 eV in H₂O (as given in Huang, J. Chem. Theory Comput., 20, 7990, 2024). A shift uses no measured value. The valence edge of Si₀.₇₅Ge₀.₂₅ is its bulk's, at the layer's middle in the clean stack, in each functional's own bands, and a crystal's includes spin–orbit coupling. Its distance from this cell's last filled level is our DFT code's, with r²SCAN's for PBEsol. A measurement from the Fermi level is higher by that level's height over the edge. Against measurements, this study's HSE06 values (r²SCAN's at metals) were off on average by 0.32 eV (28.4%) in 55 shifts of atoms at interfaces or defects (with the right sign in 50 of the 51 of 0.3 eV or more), 0.33 eV (12.1%) in 16 shifts between layers (with the right sign in 16 of the 16 of 0.3 eV or more) and 0.42 eV (42% of a typical shift of 1 eV) in 38 lines counted from another element's or from a metal's Fermi level. Our marks are 25% with nine right signs in ten for each of the first two groups, and 0.5 eV for the third. By those, the first misses. Without GeO₂'s values, whose miss led us to change Ge's PAW file, the first group was 0.29 eV (26.6%) off, and the first misses. 49 more measured values have no calculated one. A measured peak's assignment to a bonding is itself often inferred, and some were measured on another shell, as Ga's and Ge's 3d. Of the shifts in the first two groups, O's 12 were 0.50 eV (32.1%) off. As a test of the frozen core, HSE06's shifts between gas molecules were set against all-electron ΔSCF in PySCF: O 1s was, on average over 15 shifts, 0.02 eV (1%) off. Each value is one atom's, in one small model, and atoms of one bonding differ by a few tenths of an eV in a glass. The core is frozen but for the hole."}], "members": [{"member": "0%: a dangling bond on Si, backed by three Si (a centre of the Pb family) (built at H121), 0.8 Å into the Si from interface 1: O196, 3.1 Å from the defect's centre, with bonds to two Si", "HSE06": 0.0, "r²SCAN": -0.01, "PBEsol": -0.02}, {"member": "25%: a dangling bond on Si, backed by two Si and one Ge (built at H121), 0.7 Å into the Si₀.₇₅Ge₀.₂₅ from interface 1: O196, 3.1 Å from the defect's centre, with bonds to two Si", "HSE06": -0.01, "r²SCAN": -0.02, "PBEsol": -0.04}], "agreement": {"margin": 0.1, "all methods": {"on_each_member's_sign": {"agree": 0, "disagree": 0, "too_close_to_tell": 2}, "on_each_pair's_order": {"agree": 0, "disagree": 0, "too_close_to_tell": 1}}, "r²SCAN against HSE06": {"on_each_member's_sign": {"agree": 0, "disagree": 0, "too_close_to_tell": 2}, "on_each_pair's_order": {"agree": 0, "disagree": 0, "too_close_to_tell": 1}, "mean_difference": -0.01, "mean_absolute_difference_as_percent_of_the_mean_size": null, "mean_absolute_difference_in_changes_between_members_as_percent_of_their_mean_size": null}, "PBEsol against HSE06": {"on_each_member's_sign": {"agree": 0, "disagree": 0, "too_close_to_tell": 2}, "on_each_pair's_order": {"agree": 0, "disagree": 0, "too_close_to_tell": 1}, "mean_difference": -0.025, "mean_absolute_difference_as_percent_of_the_mean_size": null, "mean_absolute_difference_in_changes_between_members_as_percent_of_their_mean_size": null}}}]}